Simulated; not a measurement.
{"formula": "CdAl2Te4", "space_group": "I-4", "property": "point defect", "of": {"defect": "F on Te's site"}, "method": {"name": "HSE06 supercell at one k-point, with the atoms held where r²SCAN+rVV10 left them after a search in PBEsol, and corrected for its size", "program": "VASP 6.6.1, with our DFT code for the band gap and the permittivities, and pydefect 0.10.1 for the correction"}, "notes": ["Charges from +1 to −1 were calculated, in a supercell of 56 atoms whose images lie 12.4 Å apart. There, at one mean-value k-point, away from Γ, VASP relaxed eleven defect structures with PBEsol, and then, with r²SCAN+rVV10, the best at each charge that the defect held. A relaxation stops, often at its first step in the second functional, once it is predicted to gain under 4 meV more in the first or 8 meV in the second, and that gain is counted. One that runs out of steps may have up to 50 meV left. The size correction (after Kumagai and Oba) uses a static permittivity of 9.5 to 9.6 by axis.", "Only the nearest neighbours are listed, so longer bonds may be left out.", "The remaining notes are on the crystal's structure and ground state.", "The gap in r²SCAN+rVV10 is typically 20 to 30% too narrow, by our tests.", "With spin–orbit coupling a gap in r²SCAN+rVV10 is usually too narrow, so it needn't be nearer the real one than the gap without."], "caution": "Some of these results are doubtful; see the notes after them.", "values": {"host_band_gap_eV": 2.57, "stable_charges": [1, -1], "transition_levels": [{"charges": "+1/-1", "above_valence_band_eV": 1.54, "below_conduction_band_eV": 1.03}]}, "structure": {"cell": {"a": 6.193, "c": 11.782}, "sites": [["Cd", "2a", 0, 0, 0], ["Al", "2b", 0, 0, 0.5], ["Al", "2c", 0, 0.5, 0.25], ["Te", "8g", 0.2261, 0.2455, 0.6378]], "relaxed_in": "r²SCAN+rVV10", "starting_structure": "a calculated one from the Materials Project"}, "ground_state": {"method": "r²SCAN+rVV10", "program": "our DFT code", "energy_above_hull_meV_per_atom": 0, "magnetic_order": "none"}, "notes_on_the_results": {"notes": ["VASP then ran HSE06 on three of the defect's structures and on the perfect cell, with the atoms held. Those are the states that were stable in r²SCAN or might become so, and the hybrid hasn't tested any other charge. The valence-band top is the perfect cell's highest level, moved by r²SCAN's step from its k-point to the true top, and the gap of 2.6 eV is HSE06's by our DFT code. These values leave out spin–orbit coupling, which narrows the ground state's gap by 0.26 eV.", "As the Fermi level rises through the gap, the defect's charge goes from +1 to −1. (+1/−1) lies 1.54 eV above the valence-band top and 1.03 eV below the conduction-band bottom. It takes more than one electron at once (negative U), and there the charge 0 lies 0.39 eV higher.", "Counting from the valence-band top, the study from r²SCAN+rVV10's energies, in the same gap, has (+1/−1) at 1.43 eV.", "At a charge of +1, it has 2 Al at 1.88 Å, where Te had 2 Al at 2.63 Å and 1 Cd at 2.83 Å (of which 1 Cd is now 4.24 Å away), and lies 1.3 Å off the site, and one Cd atom has moved 0.7 Å away from the defect's site. At a charge of −1, it has 2 Al at 1.78 to 2.00 Å, where Te had 2 Al at 2.63 Å and 1 Cd at 2.83 Å (of which 1 Cd is now 3.15 Å away), and lies 1.4 Å off the site, and one Al atom has moved 0.8 Å towards the defect's site.", "HSE06 often makes so wide a gap too narrow, by a few tenths of an eV or, in the widest, by over 2 eV, so levels may lie further from one edge or both than is given, and one just inside the true gap may be missed."], "on_the_method": {"known_error": "Twenty donors' levels were 0.13 eV from measured ones on average, but the eight deeper than 0.1 eV were 0.3 off and the worst 1.2."}}, "run_times": {"this_property": ["Our DFT code, r²SCAN single point, 2 runs (7 atoms): 9 s (4×4×4 k-mesh) and 17 s (200 k-points) on 4 vCPUs (AMD EPYC).", "Our DFT code, r²SCAN single point with band energies, 2 runs (7 atoms, 4×4×4 k-mesh): 11 s (bands at 26 k-points) and 18 s (bands at 62 k-points) on 4 vCPUs (AMD EPYC).", "Our DFT code, HSE06 single point with band energies (7 atoms, 4×4×4 k-mesh, bands at 2 k-points): 56 s on 16 vCPUs (AMD EPYC).", "Our DFT code, r²SCAN single point with band energies (7 atoms, 75 k-points, bands at 4 k-points): 9 s on 4 vCPUs (Intel Xeon 6975P-C).", "Our DFT code, r²SCAN DFPT Γ-point phonons, permittivity and Born charges with their ground state (7 atoms, 75 k-points, 7×7×7 k-mesh for the density and further k-points of its own for the field's response): 2.2 min on 4 vCPUs (AMD EPYC 9R45).", "pydefect, finite-size charge corrections, 12 runs: 2 to 4 s each on 4 vCPUs, summing to 28 s.", "Its runs, timed or not, include those on the perfect crystal, and the semilocal search for the defect's structures."]}}